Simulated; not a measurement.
{"material": "amorphous SiO₂/largely crystalline HfO₂ with an oxide layer of Ac", "family": "dipole layers between amorphous silica and largely crystalline hafnia", "design": {"dopant": "Ac", "codopant": null, "share": 50}, "added_cations_1e14_per_cm2": {"Ac": 7.26}, "method": "Learned potentials made this structure. NEP89 quenched the two films, and PET-MAD relaxed them, and then, with every mass set to 25 u, melted the middle of the stack at 5000 K, held it at 3200 K for 4.5 ps, cooled it to 1400 K in 9 ps and then to 100 K, and relaxed it. r²SCAN at 500 eV (PAW, Γ point, dipole correction) then relaxed it for up to 12 steps, towards 0.12 eV/Å. Atoms tagged 0 stayed where the potentials put them, and those tagged 2 moved as one body. The undoped stacks' and crystalline oxides' values were calculated beforehand in the DFT code, with the same PAW files. A threshold shift is the vacuum step of a blank, which is the same stack with a layer of HfO₂, less this stack's.", "check_against_measurements": "This method missed its check: for six elements, differences between mean shifts were 0.32 V off, where 0.25 was allowed and predicting no change gives 0.44. That supports a large change's direction, and not its size. The other quantities are unchecked. No measured shift was compared for Ac.", "limits": "There is no silicon channel, gate metal or fixed charge, and the layer was put at the interface by hand. The potentials have no explicit long-range electrostatics. PET-MAD's energies favour large dipoles more than r²SCAN's do, so it probably exaggerates differences between layers. The slab's free faces can set its gap. The melt's height is fixed by an assumed volume for each oxide, which the added thickness mostly repeats.", "note": "This is one small glass. Its step scatters from glass to glass by 0.6 to 1.2 V, depending on the layer, so only the mean of many is a prediction. A state's shares are as the DFT code divides it among the atoms, and another division would give other shares.", "zero_of_the_shifts": "The blank only adds HfO₂ to HfO₂, which should shift nothing, yet its vacuum step lies 0.26 ± 0.05 V from that of the stack with no layer, for an unknown cause. So the zero of these shifts is unsure by about that much, and those from the blank were mostly more negative than the measured ones.", "threshold_shift_of_all_cells_V": {"mean": -0.705, "standard_error": 0.076, "cells": 128, "mean_from_the_stack_with_no_layer": -0.44}, "r2SCAN": {"vacuum_step_hafnia_less_silica_eV": 0.134, "slab_gap_eV": 3.715, "highest_filled_state_shares": {"O": 0.95, "Si": 0.0, "Hf": 0.05, "Ac": 0.0}, "lowest_empty_state_shares": {"O": 0.7, "Si": 0.13, "Hf": 0.04, "Ac": 0.13}, "threshold_shift_V": -1.794, "largest_force_left_eV_per_angstrom": 0.054, "dopants": {"Ac": {"effective_coordination_number": 5.3, "oxygen_bond_angstrom": 2.522, "share_of_its_oxygens_on_Si": 0.5, "share_of_its_oxygens_on_Hf": 0.54}}, "Si_O_Si_bridges": 41, "oxygens_on_one_Si": 14, "O_O_bonds": 0}, "structure_from_the_learned_potentials": {"cell_angstrom": [10.5, 10.5, 30.0], "elements": "O O O O O O Si O O O O Si O Si O O O O O O Si Si O O O Si O O Si Si O O Si O O O Si Si O O O Si O Si O Si O O O O O Si Si Si O O Si Si O Si O Si O Si O O O Si O O O Si O Hf Hf O O Hf O Hf Hf O O Hf O O Hf O O O O O Hf Hf Hf O O O O O O Hf O Hf O O O Hf O Hf O Hf Hf Hf O O Hf O O O O O O Hf O O O O O O O O Hf O O O Hf Hf O O Hf Hf O O O O O O O Ac Ac Ac Ac O Ac Ac O O O O Ac O Ac O", "tags": "01110010100100101010101110010100001011001011010001100111001001001101110112221122112222222111111122212222122211122111112121111222112112212122211111111111111111111111", "positions_angstrom": [[5.513, 0.102, 5.61], [9.473, 0.694, 9.848], [5.47, 0.783, 16.546], [6.238, 6.914, 10.426], [1.048, 9.253, 6.373], [4.401, 6.578, 8.498], [4.344, 3.664, 9.735], [0.268, 1.223, 5.569], [2.571, 7.118, 19.55], [9.171, 1.807, 7.555], [7.974, 6.078, 5.44], [8.763, 8.993, 15.614], [6.774, 4.021, 6.419], [9.333, 6.546, 8.182], [8.35, 9.716, 11.738], [2.059, 8.61, 8.687], [2.009, 9.965, 11.134], [5.366, 3.629, 8.5], [9.669, 6.488, 9.798], [2.837, 3.448, 9.06], [5.12, 7.663, 9.441], [8.251, 4.642, 6.219], [4.52, 5.016, 10.658], [10.164, 6.296, 12.374], [1.522, 7.391, 10.928], [6.03, 10.327, 8.624], [4.247, 4.987, 6.456], [6.666, 0.23, 10.045], [10.263, 1.562, 8.707], [2.381, 8.622, 10.27], [8.074, 7.434, 7.628], [4.642, 2.486, 6.201], [9.298, 1.867, 5.935], [9.106, 3.44, 5.497], [1.071, 0.943, 13.336], [2.879, 0.58, 6.109], [8.132, 0.475, 10.78], [4.478, 1.984, 16.998], [4.71, 0.629, 8.083], [7.489, 8.835, 5.514], [6.86, 6.014, 15.877], [4.408, 0.924, 6.493], [0.081, 2.612, 15.727], [4.319, 2.456, 12.482], [7.22, 0.104, 7.57], [7.293, 3.062, 12.478], [5.75, 8.758, 8.387], [9.016, 5.047, 7.608], [2.831, 7.26, 6.553], [3.632, 0.974, 12.618], [1.726, 2.206, 11.217], [1.318, 0.357, 6.489], [1.547, 7.996, 7.28], [1.543, 3.367, 10.063], [6.968, 4.427, 11.58], [3.086, 1.99, 16.233], [7.268, 7.373, 6.194], [4.265, 6.544, 6.876], [5.713, 6.26, 12.891], [5.257, 3.793, 6.888], [1.049, 0.831, 8.026], [5.826, 5.62, 11.42], [5.643, 7.14, 6.234], [7.098, 10.354, 5.958], [4.597, 2.533, 10.86], [3.992, 8.348, 10.413], [0.276, 7.023, 7.562], [2.082, 0.796, 12.102], [9.784, 8.444, 14.442], [0.213, 3.0, 9.266], [8.124, 0.929, 5.297], [0.353, 6.236, 10.927], [5.506, 3.292, 16.893], [0.44, 1.903, 24.273], [0.441, 7.158, 24.271], [5.693, 3.056, 24.694], [2.181, 9.993, 21.05], [5.733, 3.45, 19.269], [9.195, 8.308, 24.696], [9.192, 9.743, 23.167], [0.493, 0.684, 20.535], [9.355, 2.026, 20.472], [2.186, 8.306, 24.697], [7.44, 7.159, 24.276], [7.44, 0.654, 22.686], [3.94, 0.654, 22.684], [2.191, 4.492, 23.174], [5.691, 8.307, 24.703], [9.191, 5.865, 24.644], [4.048, 2.262, 18.624], [5.731, 9.949, 21.053], [2.386, 4.614, 20.921], [3.094, 6.654, 17.611], [0.289, 4.389, 16.767], [7.561, 0.817, 20.473], [8.29, 3.303, 13.722], [7.444, 3.38, 22.88], [3.941, 5.905, 22.689], [0.444, 5.897, 22.691], [3.632, 6.635, 15.557], [0.442, 3.371, 22.882], [3.94, 7.156, 24.275], [5.688, 0.616, 24.641], [2.19, 9.741, 23.166], [5.522, 7.263, 20.604], [0.441, 8.621, 22.873], [2.194, 5.864, 24.646], [5.692, 4.496, 23.17], [4.919, 7.719, 17.745], [5.829, 8.85, 19.3], [7.508, 2.388, 18.812], [5.69, 9.744, 23.172], [9.195, 4.494, 23.173], [8.019, 6.169, 17.438], [7.189, 4.921, 18.93], [7.288, 10.138, 18.914], [3.86, 6.076, 20.65], [5.693, 4.686, 21.006], [2.189, 3.053, 24.702], [7.782, 7.393, 19.218], [3.941, 3.379, 22.885], [5.689, 1.944, 20.581], [2.191, 1.92, 20.328], [3.904, 0.663, 20.5], [9.177, 0.001, 16.026], [9.19, 0.613, 24.64], [3.942, 8.627, 22.886], [0.44, 0.647, 22.688], [2.706, 9.395, 15.082], [9.273, 9.97, 20.976], [7.44, 5.906, 22.692], [1.508, 7.688, 17.055], [7.243, 6.078, 20.65], [9.191, 3.055, 24.699], [5.689, 5.865, 24.644], [4.241, 10.031, 18.929], [7.441, 1.91, 24.269], [9.087, 3.688, 19.304], [7.44, 8.628, 22.885], [2.19, 0.611, 24.638], [3.94, 1.906, 24.27], [2.392, 3.602, 19.23], [0.466, 3.225, 18.605], [8.905, 7.961, 16.864], [0.546, 10.37, 18.689], [0.616, 5.208, 14.99], [7.939, 1.917, 11.541], [9.948, 5.743, 18.23], [4.161, 4.93, 18.965], [1.244, 0.439, 16.251], [1.485, 7.435, 14.463], [0.351, 3.355, 13.464], [5.032, 4.879, 14.902], [3.472, 3.59, 13.23], [7.837, 2.021, 16.211], [8.097, 7.708, 12.801], [5.852, 2.57, 13.156], [1.138, 4.768, 10.828], [8.936, 4.857, 20.904], [2.177, 4.798, 17.446], [0.055, 8.049, 19.11], [7.299, 8.925, 14.867], [4.93, 9.029, 15.726], [8.714, 4.091, 17.024]]}, "structure_after_r2SCAN": {"cell_angstrom": [10.5, 10.5, 30.0], "elements": "O O O O O O Si O O O O Si O Si O O O O O O Si Si O O O Si O O Si Si O O Si O O O Si Si O O O Si O Si O Si O O O O O Si Si Si O O Si Si O Si O Si O Si O O O Si O O O Si O Hf Hf O O Hf O Hf Hf O O Hf O O Hf O O O O O Hf Hf Hf O O O O O O Hf O Hf O O O Hf O Hf O Hf Hf Hf O O Hf O O O O O O Hf O O O O O O O O Hf O O O Hf Hf O O Hf Hf O O O O O O O Ac Ac Ac Ac O Ac Ac O O O O Ac O Ac O", "tags": "01110010100100101010101110010100001011001011010001100111001001001101110112221122112222222111111122212222122211122111112121111222112112212122211111111111111111111111", "positions_angstrom": [[5.513, 0.102, 5.61], [9.485, 0.671, 9.815], [5.39, 0.791, 16.278], [6.249, 6.866, 10.341], [1.048, 9.253, 6.373], [4.401, 6.578, 8.498], [4.333, 3.638, 9.723], [0.268, 1.223, 5.569], [2.53, 7.16, 19.304], [9.171, 1.807, 7.555], [7.974, 6.078, 5.44], [8.799, 9.037, 15.454], [6.774, 4.021, 6.419], [9.333, 6.546, 8.182], [8.33, 9.65, 11.645], [2.059, 8.61, 8.687], [1.991, 9.972, 11.076], [5.366, 3.629, 8.5], [9.658, 6.501, 9.777], [2.837, 3.448, 9.06], [5.121, 7.661, 9.44], [8.251, 4.642, 6.219], [4.468, 5.004, 10.61], [10.131, 6.206, 12.314], [1.509, 7.392, 10.925], [6.03, 10.327, 8.624], [4.247, 4.987, 6.456], [6.662, 0.27, 10.021], [10.263, 1.562, 8.707], [2.378, 8.62, 10.271], [8.074, 7.434, 7.628], [4.642, 2.486, 6.201], [9.298, 1.867, 5.935], [9.106, 3.44, 5.497], [0.994, 0.947, 13.241], [2.879, 0.58, 6.109], [8.144, 0.445, 10.757], [4.436, 2.013, 16.747], [4.71, 0.629, 8.083], [7.489, 8.835, 5.514], [6.92, 6.16, 15.548], [4.408, 0.924, 6.493], [0.026, 2.632, 15.548], [4.317, 2.417, 12.394], [7.22, 0.104, 7.57], [7.251, 3.017, 12.394], [5.75, 8.758, 8.387], [9.016, 5.047, 7.608], [2.831, 7.26, 6.553], [3.593, 0.967, 12.547], [1.706, 2.195, 11.143], [1.318, 0.357, 6.489], [1.547, 7.996, 7.28], [1.534, 3.368, 10.028], [6.906, 4.359, 11.462], [3.073, 2.143, 15.95], [7.268, 7.373, 6.194], [4.265, 6.544, 6.876], [5.691, 6.26, 12.772], [5.257, 3.793, 6.888], [1.049, 0.831, 8.026], [5.799, 5.582, 11.333], [5.643, 7.14, 6.234], [7.098, 10.354, 5.958], [4.62, 2.466, 10.774], [3.99, 8.338, 10.417], [0.276, 7.023, 7.562], [2.042, 0.798, 12.058], [9.8, 8.428, 14.305], [0.205, 3.016, 9.216], [8.124, 0.929, 5.297], [0.345, 6.227, 10.896], [5.513, 3.294, 16.721], [0.386, 1.933, 23.985], [0.387, 7.188, 23.983], [5.639, 3.086, 24.406], [2.113, 10.019, 20.771], [5.686, 3.471, 19.01], [9.14, 8.338, 24.408], [9.137, 9.773, 22.879], [0.447, 0.772, 20.247], [9.304, 2.072, 20.232], [2.132, 8.336, 24.409], [7.386, 7.189, 23.988], [7.386, 0.684, 22.398], [3.886, 0.684, 22.396], [2.137, 4.522, 22.886], [5.637, 8.337, 24.415], [9.137, 5.895, 24.356], [3.994, 2.251, 18.373], [5.702, 9.976, 20.774], [2.336, 4.65, 20.652], [3.04, 6.716, 17.361], [0.235, 4.4, 16.562], [7.509, 0.84, 20.185], [8.186, 3.35, 13.652], [7.39, 3.41, 22.592], [3.887, 5.935, 22.401], [0.39, 5.927, 22.403], [3.613, 6.636, 15.344], [0.388, 3.401, 22.594], [3.886, 7.186, 23.987], [5.634, 0.646, 24.353], [2.136, 9.771, 22.878], [5.464, 7.299, 20.352], [0.386, 8.651, 22.585], [2.139, 5.894, 24.358], [5.638, 4.526, 22.882], [4.897, 7.716, 17.513], [5.788, 8.868, 19.03], [7.468, 2.428, 18.619], [5.636, 9.774, 22.884], [9.14, 4.524, 22.885], [7.987, 6.21, 17.192], [7.122, 4.971, 18.665], [7.197, 10.215, 18.598], [3.817, 6.103, 20.368], [5.637, 4.717, 20.741], [2.135, 3.083, 24.414], [7.709, 7.448, 18.972], [3.887, 3.409, 22.597], [5.617, 1.97, 20.323], [2.158, 1.963, 20.088], [3.836, 0.671, 20.21], [9.256, 0.026, 15.855], [9.136, 0.643, 24.352], [3.888, 8.657, 22.598], [0.386, 0.677, 22.4], [2.744, 9.409, 14.711], [9.217, 10.003, 20.69], [7.386, 5.936, 22.404], [1.508, 7.805, 16.797], [7.176, 6.118, 20.371], [9.137, 3.085, 24.411], [5.635, 5.895, 24.356], [4.168, 10.015, 18.674], [7.387, 1.94, 23.981], [9.045, 3.738, 19.06], [7.386, 8.658, 22.597], [2.135, 0.641, 24.35], [3.886, 1.936, 23.982], [2.356, 3.631, 18.968], [0.428, 3.261, 18.399], [8.879, 8.022, 16.713], [0.512, 10.463, 18.428], [0.58, 5.215, 14.802], [8.009, 1.905, 11.499], [9.896, 5.788, 17.978], [4.12, 4.945, 18.7], [1.268, 0.446, 15.956], [1.499, 7.426, 14.223], [0.205, 3.39, 13.309], [5.035, 4.848, 14.769], [3.53, 3.633, 13.05], [7.796, 1.932, 16.083], [8.047, 7.621, 12.784], [5.849, 2.434, 13.048], [1.149, 4.791, 10.736], [8.873, 4.895, 20.654], [2.104, 4.875, 17.245], [0.048, 8.12, 18.874], [7.338, 9.06, 14.701], [4.936, 8.995, 15.432], [8.656, 4.103, 16.816]]}, "run_times": ["melt and quench of 2 cells with the learned potential PET-MAD, 64 runs (164 atoms): 2,915 to 5,634 s each on 4 vCPUs (AMD EPYC, Intel Xeon).", "r²SCAN relaxation, 128 runs (164 atoms): 361 to 2,056 s each on 16 vCPUs (AMD EPYC, Intel Xeon).", "HSE06 single point, 4 runs (164 atoms): 862 to 1,192 s each on 16 vCPUs (AMD EPYC)."]}